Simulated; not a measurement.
{"formula": "RbBiMgTe3", "space_group": "P2_1/m", "property": "refractive index and optical absorption", "method": {"name": "r²SCAN with spin–orbit coupling, by independent particles, with the shift that would give HSE06's gap without the coupling, and without excitons, local fields or phonons", "program": "dft", "known_error": "In our tests it missed 15 measured gaps of compounds of Tl, Pb or Bi by 0.4 eV on average, mostly too low, and eight refractive indices were 4% too high."}, "notes": ["Each transition is smeared by 0.1 eV, which limits how well an onset is placed.", "The remaining notes are on the crystal's structure and ground state.", "Without spin–orbit coupling, the gap in r²SCAN+rVV10 of a compound of Pb, Bi or Po can be far wider than the real one, as it is in PbTe and Bi₂Te₃.", "With spin–orbit coupling a gap in r²SCAN+rVV10 is usually too narrow, so it needn't be nearer the real one than the gap without."], "caution": "Some of these results are doubtful; see the notes after them.", "values": {"refractive_index_at_long_wavelengths": 3.04, "electronic_permittivity": 9.27, "refractive_index_at_589_nm": 3.19, "refractive_index_at_589_nm_by_polarisation": {"along b": 2.78, "at 18° from a": 3.22, "at 35° from c": 3.55}, "birefringence_at_long_wavelengths": 0.537, "birefringence_at_589_nm": 0.774, "abbe_number": null, "onset_of_direct_absorption_at_1_per_μm_eV": 1.37, "onset_above_band_gap_eV": 0.12, "onset_of_direct_absorption_at_10_per_μm_eV": 1.6, "direct_absorption_at_589_nm_per_μm": 16, "efficiency_of_an_ideal_solar_cell_0.5_μm_thick_by_direct_absorption_percent": 29.6}, "structure": {"cell": {"a": 9.887, "b": 4.551, "c": 10.591, "beta": 107.21}, "sites": [["Rb", "2e", 0.2067, 0.25, 0.245], ["Bi", "2e", 0.6699, 0.25, 0.1249], ["Mg", "2e", 0.0866, 0.25, 0.6118], ["Te", "2e", 0.1117, 0.25, 0.8794], ["Te", "2e", 0.5377, 0.25, 0.8346], ["Te", "2e", 0.7931, 0.25, 0.468]], "relaxed_in": "r²SCAN+rVV10", "starting_structure": "a calculated one from the Alexandria database"}, "ground_state": {"method": "r²SCAN+rVV10", "program": "dft", "energy_above_hull_meV_per_atom": 7, "magnetic_order": "none"}, "notes_on_the_results": {"notes": ["Every transition is moved up by 0.25 eV, which without the coupling would make the least direct gap 2.21 eV, as in HSE06. The coupling narrows r²SCAN's least direct gap by 0.83 eV, to 1.12 eV, which the shift makes 1.37 eV. It narrows r²SCAN's band gap by 0.69 eV, and the same change turns the 1.94 eV in HSE06 into 1.25 eV.", "Some polarisation reaches 1 per μm at 1.37 eV, and at 1.57 eV all of them do, a spread of 0.20 eV. The first polarisation lies along b and the last at 3° from c, 90° apart.", "Up to 8 eV, the mean ε₂, smoothed by 0.1 eV, has peaks of 7.3 at 1.8 eV, 11 at 2.7 eV and 9.7 at 4.1 eV.", "Light of 589 nm lies above the direct gap, so the index there is the real part of a complex one, which we haven't tested and which can change fast with the wavelength. The mean index rises by 0.5507 from 656 to 486 nm, for an Abbe number of 4.0, which doesn't count, since the crystal absorbs at or near those wavelengths.", "Sunlight (AM1.5G) offers 37.5 mA/cm² above the band gap of 1.25 eV, of which a film 500 nm thick on a mirror, with no reflection at its front, absorbs 33.8 by direct transitions. With only the radiative loss of a perfect absorber with that gap, a film's efficiency would be 29.6%.", "Without the coupling, by the same functional and shift, absorption would reach 1 per μm at 2.21 eV, which is 0.27 eV above its band gap of 1.94 eV; the spread between polarisations would be 0.32 eV; the index at 589 nm would be 3.63; a film's efficiency would be 15.8%."]}, "run_times": {"this_property": ["r²SCAN single point, 2 runs (12 atoms): 11 s (30 k-points) and 18 s (80 k-points) on 4 vCPUs (AMD EPYC).", "r²SCAN single point with band energies (12 atoms, 30 k-points, bands at 58 k-points): 18 s on 16 vCPUs (Intel Xeon).", "r²SCAN single point with band energies (12 atoms, 30 k-points, bands at 31 k-points): 18 s on 4 vCPUs (AMD EPYC).", "HSE06 single point with band energies (12 atoms, 30 k-points, bands at 8 k-points): 33 s on 16 vCPUs (Intel Xeon).", "r²SCAN+SOC single point with band energies (12 atoms, 30 k-points, with a search for the band edges over many further k-points): 34 s on 16 vCPUs (Intel Xeon).", "r²SCAN+SOC single point with independent-particle optics (12 atoms, 70 k-points, 560-point k-mesh for the optics, 318 bands): 12 min on 16 vCPUs (Intel Xeon).", "r²SCAN single point with independent-particle optics (12 atoms, 70 k-points, 560-point k-mesh for the optics, 159 bands): 59 s on 16 vCPUs (Intel Xeon).", "r²SCAN single point with independent-particle optics (12 atoms, 36 k-points, 18-point k-mesh for the optics, 159 bands, k·p interpolation between the k-points): 97 s on 4 vCPUs (Intel Xeon).", "Together these used 4.1 vCPU-hours."]}}